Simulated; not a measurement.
{"property": "formation energy and charge levels of a defect in a 2D semiconductor or insulator", "host": "monolayer GaTe (GaSe type)", "formula": "GaTe", "defect": "Ag on a site of Ga", "symbol": "Ag_Ga", "series": ["Atoms on a site of Ga, in monolayer GaTe, with what is put in changing", "Monolayers with Ag on the site of a cation, with the host changing"], "method": "Plane-wave PAW DFT in our DFT code, on a free-standing monolayer that repeats only in its plane, with no symmetry and no vibrations. r²SCAN+rVV10 made 87 rough relaxations in a cell of 36 sites at one k-point, from different sites, remade bonds, random moves and net spins, and from the lowest neutral shapes among 120 relaxations in a learned potential. The search had no starts from the learned potential PET-MAD. In 3,051 other cases its starts gave a neutral form over 0.1 eV (4% of a typical gap) below the other first starts' in 1.0%, and such a form of another defect in 2.4%. That test covered only neutral states. r²SCAN+rVV10 relaxed the lowest few at each charge in the main cell of 144 sites at Γ, and HSE06, which has no dispersion here, relaxed the lowest few of those, and each charge's shape at the next. r²SCAN+rVV10 also tried HSE06's lowest. rev-vdW-DF2 relaxed only r²SCAN+rVV10's lowest, or failing that HSE06's. Each of these three functionals has its own lattice, which is held. Forces were brought under 0.025 eV/Å. The charges from −2 to +2 were tried. The screened hybrid is a single point on HSE06's structure. It is r²SCAN with a share of exact exchange that follows the sheet's calculated screening, from 11% at short range to 100% at long range. Spin–orbit coupling is only in the values that name it, which are single points with any moment along the normal. Each listed charge's lowest state in the main cell was tested by our DFT code's search for lower electronic states. A charged cell is corrected to a lone defect by our own form of the dielectric-slab correction (after Komsa and others, Phys. Rev. X 4, 031044), with r²SCAN+rVV10's static polarisabilities and the far atoms' potentials.", "lab_check_and_known_error": "This kind missed its lab check for levels, sites and ionisation energies, and passed it for the type of doping. The levels were measured by tunnelling in Mo and W dichalcogenides on substrates, while these sheets are free, and are themselves uncertain by 0.1 to 0.35 eV. With spin–orbit shifts added, HSE06's one-electron levels missed 21 measured depths by 0.30 eV on average (14% of the gap, against a mark of 10%), mostly by being shallower, and ordered 87% of clearly different pairs rightly. Its charge transition levels missed 12 by 0.29 eV (15%), the screened hybrid's by 0.27 (14%), and both ordered only 55% rightly. HSE06 had the measured type of doping in 24 of 26 cases, and the site, shape or spin in 10 of 14, some of them measured on thicker crystals, and two hosts' ionisation energies missed by 3% on average. Before doubtful measurements were set aside those were 25 of 29, 10 of 15 and, for three hosts, 6%. No formation energy was checked against a measurement. In r²SCAN+rVV10, and mostly in Mo and W dichalcogenides, a cell about twice as large moved formation energies and levels by 0.02 eV on average (under 1% of the mean energy or gap), though a shallow carrier's can move by 0.2. In that functional VASP repeated 49 formation energies to 0.02 eV on average (0.7% of their mean size), and 99 levels to under 0.01 eV (0.3% of the gap). In 59 cases from across this kind, a search with three times the starts found an HSE06 state that was over 0.1 eV lower (4% of a typical gap) at 10 of 195 charges, by up to 0.85 eV, though at none in a Mo or W dichalcogenide.", "definitions": "A defect counts as named while its guests stay near their sites and no other atom leaves its own by most of a bond. Other defects of the same atoms, such as swaps, weren't searched in full. Charge transition levels are thermodynamic, between the lowest shapes and spins found at each charge, and include the weakly screened energy of charging a sheet in vacuum. Of the band gaps, only the screened hybrid's and G₀W₀'s have that energy too, so a level just beyond another method's edge (a negative depth) can be inside a free sheet's gap. The screened hybrid's depths can be a few tenths of an eV too large, as its gap is mostly wider than G₀W₀'s and lacks spin–orbit coupling. A substrate or a dielectric would narrow the gap, and make donors and acceptors shallower. A carrier spreads over the cell if its mean weight on the outer half of the atoms is over 60% of that on all. A charge that is only such a carrier isn't counted, and a method that doesn't hold a charge has no value for its levels. A defect that is positive at mid-gap acts as a donor, and one that is negative as an acceptor, while a neutral one may still be a deep trap. There two charges are given where a level lies within 0.1 eV, and a neutral defect's spread carrier counts as given up. The screening length is 2π times the in-plane polarisability. One-electron levels are Kohn–Sham eigenvalues above that method's valence band, aligned by the far atoms with no charge correction. They're among the ten bands on either side of the last filled one, less those that spread over the cell. Without spin or spin–orbit coupling each holds two electrons. HSE06's solid reservoirs have r²SCAN+rVV10's cells, which are scaled to its own minimum unless they hold layers, chains or molecules. In a limit that is rich in one of the host's elements, the monolayer sets the other's, and no further compound is considered. A method in which the monolayer is unstable against its elements has no such limits. Heights count from the bent sheet, and nearest atoms are in Å from the defect's middle, with z along the normal. Moments are Hirshfeld's. A small v is a vacancy.", "notes": ["In HSE06 the level to the charge +2 lies well inside the valence band, and isn't listed.", "In the screened hybrid the charge +1 isn't listed as stable, since it's the lowest only at Fermi levels where the perfect sheet itself traps carriers, or within 0.05 eV of those."], "host_values": {"lattice_constants_Å": {"HSE06": [4.091], "r²SCAN+rVV10": [4.064], "rev-vdW-DF2": [4.107]}, "bonds_in_HSE06_Å": {"Ga–Ga": [2.45], "Ga–Te": [2.67]}, "band_gap_eV": {"HSE06": 2.17, "screened hybrid": 2.83, "r²SCAN+rVV10": 1.85, "rev-vdW-DF2": 1.45, "r²SCAN+rVV10 with spin–orbit coupling": 1.71, "G₀W₀ from r²SCAN, on HSE06's structure": 2.87}, "valence_band_from_the_vacuum_eV": {"HSE06": -5.73, "screened hybrid": -6.09, "r²SCAN+rVV10": -5.54, "rev-vdW-DF2": -5.5, "r²SCAN+rVV10 with spin–orbit coupling": -5.41}, "static_screening_length_in_r²SCAN+rVV10_Å": 44.5, "carriers_trapped_by_the_perfect_sheet": {"about": "In the same cells and methods, the sheet with no defect was searched for a pair of holes or of electrons that traps itself, from joined atoms and broken bonds, and in HSE06 for a single carrier, from a few distortions. A positive depth means that they are lower trapped than in the band, and a negative one that the state is metastable. No barrier to trapping was calculated, and none of this was checked against a measurement.", "states": [{"carriers": "a hole", "structure_in_HSE06": "No bond is made or broken. The largest moment is 0.07 μB, on Te.", "transition": "(+1/0)", "above_the_valence_band_eV": {"HSE06": -0.29, "screened hybrid": 0.07}}]}, "formation_energy_eV_per_formula_unit": {"HSE06": -0.93, "r²SCAN+rVV10": -0.72, "rev-vdW-DF2": -0.58}}, "formation_energy_when_neutral_eV": {"from fcc Ag and solid Ga (Cmce)": {"HSE06": 1.74, "r²SCAN+rVV10": 1.78, "rev-vdW-DF2": 1.55}, "on the two limits": "They are lower bounds, since a guest's own compounds with the host's elements may form first, which can raise them by several eV.", "Ga-rich, with Ag from fcc Ag": {"HSE06": 1.74, "r²SCAN+rVV10": 1.78, "rev-vdW-DF2": 1.55}, "Te-rich, with Ag from fcc Ag": {"HSE06": 0.81, "r²SCAN+rVV10": 1.07, "rev-vdW-DF2": 0.97}}, "charge_with_the_Fermi_level_at_mid_gap": {"HSE06": "0 or -1", "screened hybrid": "0 or -1", "r²SCAN+rVV10": "0 or -1", "rev-vdW-DF2": "0"}, "charges_stable_within_the_gap": {"HSE06": [0, -1, -2], "screened hybrid": [0, -1, -2]}, "charge_transition_levels": [{"transition": "(+1/0)", "from_the_vacuum_eV": {"HSE06": -6.01, "screened hybrid": -6.02, "r²SCAN+rVV10": -5.84, "rev-vdW-DF2": -5.8}, "above_the_valence_band_eV": {"HSE06": -0.28, "screened hybrid": 0.06, "r²SCAN+rVV10": -0.31, "rev-vdW-DF2": -0.3}, "below_the_conduction_band_eV": {"HSE06": 2.45, "screened hybrid": 2.77, "r²SCAN+rVV10": 2.15, "rev-vdW-DF2": 1.75}, "notes_on_the_results": {"caution": ["In HSE06 and the screened hybrid the perfect sheet's own level for trapped holes is deeper than this one or within 0.2 eV of it, so in this step the defect holds them little better, if at all."]}}, {"transition": "(0/-1)", "from_the_vacuum_eV": {"HSE06": -4.63, "screened hybrid": -4.66, "r²SCAN+rVV10": -4.57, "rev-vdW-DF2": -4.6, "r²SCAN+rVV10 with spin–orbit coupling": -4.54}, "above_the_valence_band_eV": {"HSE06": 1.1, "screened hybrid": 1.43, "r²SCAN+rVV10": 0.97, "rev-vdW-DF2": 0.9, "r²SCAN+rVV10 with spin–orbit coupling": 0.87}, "below_the_conduction_band_eV": {"HSE06": 1.07, "screened hybrid": 1.4, "r²SCAN+rVV10": 0.88, "rev-vdW-DF2": 0.55, "r²SCAN+rVV10 with spin–orbit coupling": 0.84}}, {"transition": "(-1/-2)", "from_the_vacuum_eV": {"HSE06": -3.75, "screened hybrid": -3.72, "r²SCAN+rVV10": -3.68, "rev-vdW-DF2": -3.83, "r²SCAN+rVV10 with spin–orbit coupling": -3.67}, "above_the_valence_band_eV": {"HSE06": 1.98, "screened hybrid": 2.37, "r²SCAN+rVV10": 1.86, "rev-vdW-DF2": 1.67, "r²SCAN+rVV10 with spin–orbit coupling": 1.74}, "below_the_conduction_band_eV": {"HSE06": 0.2, "screened hybrid": 0.47, "r²SCAN+rVV10": -0.01, "rev-vdW-DF2": -0.21, "r²SCAN+rVV10 with spin–orbit coupling": -0.03}}], "agreement_of_the_methods": "HSE06, r²SCAN+rVV10 and rev-vdW-DF2 agree on the sign of the formation energy from the elements, and span 0.23 eV, or 13% of the largest. HSE06, screened hybrid, r²SCAN+rVV10 and rev-vdW-DF2 agree on its charge at mid-gap, though a level lies close to there. From the vacuum, the 4 functionals' (+1/0) levels span 0.22 eV, or 10% of HSE06's gap. From the vacuum, the 4 functionals' (0/-1) levels span 0.09 eV, or 4% of HSE06's gap. From the vacuum, the 4 functionals' (-1/-2) levels span 0.15 eV, or 7% of HSE06's gap.", "states": [{"charge": 1, "method": "HSE06", "net_spin_μB": 1, "structure": "One Ag lies 0.16 Å outwards from a site of Ga, with 1 Ga at 2.67 Å and 3 Te at 2.71 (×2) and 2.72 Å.", "largest_moments_μB": ["Te 0.08", "Te 0.07"], "Bader_charges_e": ["Ag -0.02"], "one_electron_levels_in_the_gap_eV": {"HSE06": ["1.04: up, empty, 53% on Te, 33% on Ga, 13% on Ag", "0.11: down, empty, 63% on Te, 36% on Ga", "1.04: down, empty, 54% on Te, 33% on Ga, 13% on Ag"]}, "charge_correction_eV": 0.65, "nearest_atoms": ["Ag 0.00 0.00 1.48", "Ga 0.09 0.02 -1.19", "Te 2.19 -1.26 2.43", "Te 0.03 2.52 2.47", "Te -2.15 -1.27 2.56", "Ga -4.08 0.00 1.38", "Ga -2.03 -3.59 1.37"], "next_states_found": [{"higher_by_eV": {"HSE06": 0.02}, "net_spin_μB": 1, "structure": "One Ag lies 0.49 Å inwards and 0.58 Å sideways from a site of Ga, with 1 Ga at 2.54 Å and 4 Te at 2.76, 2.84, 2.89 and 2.99 Å. The sheet bends by 0.3 Å across the cell."}]}, {"charge": 0, "method": "HSE06", "net_spin_μB": 0, "structure": "One Ag lies 0.16 Å outwards from a site of Ga, with 1 Ga at 2.68 Å and 3 Te at 2.71 Å.", "Bader_charges_e": ["Ag -0.01"], "one_electron_levels_in_the_gap_eV": {"HSE06": ["1.06: empty, 53% on Te, 33% on Ga, 13% on Ag"], "r²SCAN+rVV10 with spin–orbit coupling": ["0.66 (×2): empty"]}, "nearest_atoms": ["Ag 0.00 0.00 1.47", "Ga 0.02 -0.01 -1.21", "Te 2.18 -1.26 2.47", "Te 0.01 2.52 2.49", "Te -2.17 -1.26 2.49"], "next_states_found": [{"higher_by_eV": {"HSE06": 0.04}, "net_spin_μB": 0, "structure": "One Ag lies 0.44 Å inwards and 0.53 Å sideways from a site of Ga, with 1 Ga at 2.54 Å and 4 Te at 2.75, 2.85 (×2) and 3.06 Å. The sheet bends by 0.2 Å across the cell."}]}, {"charge": -1, "method": "HSE06", "net_spin_μB": 1, "structure": "One Ag lies 0.20 Å outwards from a site of Ga, with 1 Ga at 2.59 Å and 3 Te at 2.75 Å.", "largest_moments_μB": ["Ga 0.24", "Ag 0.15", "Te 0.11", "Te 0.11", "Te 0.11", "Te 0.06", "Te 0.06"], "Bader_charges_e": ["Ag -0.02"], "one_electron_levels_in_the_gap_eV": {"HSE06": ["0.05 (×2): up, filled, 72% on Te, 20% on Ga, 8% on Ag", "0.56: up, filled, 57% on Te, 31% on Ga, 12% on Ag", "0.01 (×2): down, filled, 63% on Te, 35% on Ga", "0.10 (×2): down, filled, 73% on Te, 17% on Ga, 10% on Ag", "1.34: down, empty, 52% on Te, 34% on Ga, 14% on Ag"], "r²SCAN+rVV10 with spin–orbit coupling": ["0.05 (×2): filled", "0.23 (×2): filled", "0.52: filled", "0.92: empty"]}, "charge_correction_eV": 0.66, "nearest_atoms": ["Ag 0.00 0.00 1.52", "Ga 0.00 0.00 -1.07", "Te 0.00 2.53 2.62", "Te 2.19 -1.26 2.62", "Te -2.19 -1.26 2.61", "Ga -4.09 -0.04 1.31", "Ga -2.01 3.56 1.32", "Ga 2.08 -3.52 1.32", "Ga 4.09 -0.04 1.32", "Ga 2.01 3.56 1.32", "Ga -2.08 -3.52 1.32"]}, {"charge": -2, "method": "HSE06", "net_spin_μB": 0, "structure": "One Ag lies 0.24 Å outwards from a site of Ga, with 1 Ga at 2.51 Å and 3 Te at 2.80 Å.", "Bader_charges_e": ["Ag -0.02"], "one_electron_levels_in_the_gap_eV": {"HSE06": ["0.08 (×2): filled, 62% on Te, 37% on Ga", "0.26 (×2): filled, 74% on Te, 14% on Ga, 12% on Ag", "0.77: filled, 56% on Te, 31% on Ga, 13% on Ag"], "r²SCAN+rVV10 with spin–orbit coupling": ["0.03 (×4): filled", "0.23 (×2): filled", "0.42 (×2): filled", "0.72 (×2): filled"]}, "charge_correction_eV": 2.66, "nearest_atoms": ["Ag 0.00 0.00 1.55", "Ga 0.00 0.00 -0.96", "Te 0.00 2.53 2.74", "Te 2.19 -1.27 2.74", "Te -2.19 -1.27 2.74", "Ga -1.94 3.50 1.30", "Ga 2.06 -3.44 1.30", "Ga 4.01 -0.07 1.30", "Ga 1.94 3.50 1.30", "Ga -2.06 -3.44 1.30", "Ga -4.01 -0.07 1.30"]}], "lowest_neutral_shapes_of_the_search": [{"method": "r²SCAN+rVV10, roughly, in the small cell", "above_the_lowest_eV": 0.0, "net_spin_μB": 0, "structure": "One Ag lies 0.51 Å inwards and 0.59 Å sideways from a site of Ga, with 1 Ga at 2.47 Å and 4 Te at 2.74, 2.83 (×2) and 3.01 Å."}, {"method": "r²SCAN+rVV10, roughly, in the small cell", "above_the_lowest_eV": 0.08, "net_spin_μB": 0, "structure": "One Ag lies 0.08 Å sideways from a site of Ga, with 1 Ga at 2.53 Å and 3 Te at 2.66 and 2.70 (×2) Å."}, {"method": "r²SCAN+rVV10, roughly, in the small cell", "above_the_lowest_eV": 0.22, "net_spin_μB": 0, "structure": "One Te lies 1.07 Å inwards and 0.49 Å sideways from a site of Te, with 3 Ga at 2.70 (×2) and 2.75 Å and 1 Ag at 2.75 Å. One Ag lies 0.96 Å outwards and 0.75 Å sideways from a site of Ga, with 3 Te at 2.59, 2.61 and 2.75 Å. From it, that site's other neighbours are 1 Ga at 3.56 Å. Those two sites are 2.67 Å apart. The sheet bends by 0.2 Å across the cell."}], "run_times": ["r²SCAN+rVV10 single point in our DFT code (36 atoms): 15 s on 4 vCPUs (AMD EPYC).", "r²SCAN+rVV10 rough relaxations of the search, up to eight in turn, in our DFT code, 19 runs (36 atoms): 69 to 919 s each on 4 vCPUs (AMD EPYC 9755).", "relaxations with a learned potential, and not DFT (36 atoms): 9 s on one shared H100.", "r²SCAN+rVV10 single point in our DFT code, 7 runs (144 atoms): 76 to 464 s each on 16 vCPUs (AMD EPYC, AMD EPYC 9755).", "r²SCAN+rVV10 relaxation in our DFT code, 14 runs (144 atoms): 252 to 1,001 s each on 16 vCPUs (AMD EPYC 9755).", "HSE06 single point in our DFT code (144 atoms): 19 s on one H200.", "HSE06 relaxation in our DFT code, 14 runs (144 atoms): 16 to 75 s each on one H100.", "HSE06 search for a lower electronic state in our DFT code, 7 runs (144 atoms): 51 to 120 s each on one H100.", "r²SCAN+rVV10 search for a lower electronic state in our DFT code, in which at least one calculation stopped for want of memory, 3 runs (144 atoms): 748 to 974 s each on 16 vCPUs (AMD EPYC 9755).", "r²SCAN+rVV10 search for a lower electronic state in our DFT code, 3 runs (144 atoms): 19 to 64 s each on one H100.", "screened hybrid single point in our DFT code (144 atoms): 62 s on one H200.", "screened hybrid single point with a search for a lower electronic state in our DFT code, 5 runs (144 atoms): 82 to 203 s each on one H100.", "rev-vdW-DF2 single point in our DFT code (144 atoms): 58 s on 16 vCPUs (AMD EPYC).", "rev-vdW-DF2 relaxation with a search for a lower electronic state in our DFT code, 5 runs (144 atoms): 243 to 639 s each on 16 vCPUs (AMD EPYC 9755).", "r²SCAN+rVV10 spin–orbit single point in our DFT code (144 atoms): 23 s on one H200.", "r²SCAN+rVV10 spin–orbit single point with a search for a lower electronic state in our DFT code, 5 runs (144 atoms): 28 to 61 s each on one H100.", "r²SCAN+rVV10 search for a lower electronic state in our DFT code, 5 runs (144 atoms): 714 to 1,084 s each on 16 vCPUs (AMD EPYC 9755)."]}